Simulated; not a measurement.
{"formula": "SrRuO3", "space_group": "C222_1", "property": "Mössbauer parameters", "of": {"nucleus": "99Ru"}, "method": {"name": "r²SCAN", "program": "dft", "known_error": "In our tests its isomer shifts missed 11 measured ones by 0.06 mm/s on average, of a range of 1.9."}, "notes": ["The parameters are for atoms at rest. Velocities are for the γ ray of 89.4 keV. The coupling is eQVzz, for the excited level's tabulated quadrupole moment Q of +231 mb (Stone, IAEA, INDC(NDS)-0833, 2021).", "The hyperfine field rests on the calculated magnetic order, leaves out its orbital and dipolar parts, which can be as large, and isn't given as a value. In our tests on two oxides, with parallel spins, it was 0.9 and 2.9 times the measured one.", "The isomer shift is against Ru metal, from the density at the nucleus by a straight line that is fitted to the measured shifts of 11 sites. Four of those are complex ions, which we calculated in salts of our own choice. We haven't compared this nucleus's calculated couplings with measured ones.", "The gradients are those of the magnetic state, whose order, uneven filling of the orbitals or slight distortion can give a site a gradient or an asymmetry that the structure's symmetry forbids.", "The gradient at Ru depends on how its open d shell is filled, which spin–orbit coupling, left out here, can change. In our tests on four salts of Fe with nearly degenerate d orbitals, the splittings were mostly 1.6 to 3 times too large.", "The remaining notes are on the crystal's structure and ground state.", "Without a U, r²SCAN can turn an insulating oxide or halide with moments into a metal.", "r²SCAN can give a metal moments that are too large, or that the real one lacks, and can choose the wrong order."], "caution": "The crystal's structure or ground state is in some doubt; see the notes after the results.", "structure": {"cell": {"a": 5.597, "b": 9.635, "c": 9.388}, "sites": [["Sr", "4a", 0.0328, 0, 0], ["Sr", "4b", 0, 0.3454, 0.25], ["Ru", "8c", 0.0365, 0.3309, 0.8828], ["O", "4a", 0.5765, 0, 0], ["O", "4b", 0, 0.8308, 0.25], ["O", "8c", 0.1731, 0.2492, 0.4723], ["O", "8c", 0.2368, 0.4104, 0.7231]], "relaxed_in": "r²SCAN", "starting_structure": "a calculated one from the Open Quantum Materials Database"}, "values": {"sites": {"Ru": {"isomer_shift_mm_per_s": -0.27, "quadrupole_coupling_mm_per_s": 0.47, "Vzz_1e21_V_per_m2": 6.09, "asymmetry": 0.37, "Vzz_axis": "at 59° to its shortest bond (to O)", "contact_hyperfine_field_T": null}}}, "ground_state": {"method": "r²SCAN", "program": "dft", "energy_above_hull_meV_per_atom": 27, "magnetic_order": "antiferromagnetic"}, "notes_on_the_results": {"notes": ["At Ru the calculation gives a contact hyperfine field of size 25.0 T.", "By Löwdin's projections, Ru's d orbitals hold 6.31 electrons, and dxy + dx²−y² − (dxz + dyz)/2 − dz² is +0.19, with z along the axis of Vzz. These counts move charge from anions to cations, so they compare only between sites with like neighbours, and to about 0.03 electron. A positive imbalance makes Vzz more positive, but uneven p orbitals, which aren't counted, often outweigh it.", "The remaining notes are on the crystal's structure and ground state.", "The crystal lies 27 meV per atom above another structure of this formula, one from the Materials Project in space group Pnma.", "The ground state leaves out spin–orbit coupling, which is strong on Ru, and can change or remove the moments, and with them the order and any gap."]}, "run_times": {"this_property": ["r²SCAN single point with electric field gradients, 2 runs (20 atoms, spin-polarised): 88 s (360 k-points) and 3.1 min (864 k-points) on 16 vCPUs (AMD EPYC).", "r²SCAN single point (20 atoms, 360 k-points, spin-polarised): 1.7 min on 16 vCPUs (AMD EPYC).", "Together these used 1.7 vCPU-hours."]}}